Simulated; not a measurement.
{"formula": "Sm3FeAlS7", "space_group": "P6_3", "property": "infrared spectrum", "method": {"name": "r²SCAN, from the harmonic vibrations at Γ and the Born charges, with those charges from Berry phases, and with the electronic permittivity in PBEsol+U (U = 3.5 eV on Fe)", "program": "our DFT code", "known_error": "In our tests of r²SCAN on 200 measured infrared and Raman lines of 41 crystals, half of the frequencies were within 1.6% and nine in ten within 7%, soft ones worst, but no intensity was compared with a measurement; none of those tests used our PAW files with 4f in the core or was on a magnet."}, "notes": ["By symmetry, the optical modes are 12E2, seen in Raman spectra alone; 11A + 11E1, seen in both Raman and infrared spectra; and 12B, seen in neither.", "Only a few kinds of bond are examined in naming a mode's motion, so it may also stretch others.", "The magnetic order has less symmetry than the atoms, and the modes are averaged over its domains, so any splitting that it causes is left out.", "The lines are at their harmonic, transverse frequencies. Stability away from Γ wasn't calculated. Intensities are areas, averaged over directions and for a mole of the formula as it's written. A relative one has the largest as 100, and is null where symmetry forbids the line. Brackets give the direction of the field that is absorbed. Only the main shares of the kinetic energy are given.", "The remaining notes are on the crystal's structure and ground state.", "Sm is calculated as trivalent, with its 4f electrons held in the core, so their moment and levels are left out. Its PAW file is pslibrary's, regenerated with an added f projector that was set by agreement with VASP.", "Sm's empty 4f level may really lie below the conduction band, and narrow the gap.", "r²SCAN can choose the wrong magnetic order, or give one to a crystal that really has none."], "caution": "The crystal's structure or ground state is in some doubt; see the notes after the results.", "structure": {"cell": {"a": 9.79, "c": 6.169}, "sites": [["Sm", "6c", 0.1528, 0.377, 0], ["Fe", "2a", 0, 0, 0.3202], ["Al", "2b", "1/3", "2/3", 0.4231], ["S", "2b", "1/3", "2/3", 0.784], ["S", "6c", 0.0935, 0.5714, 0.2738], ["S", "6c", 0.0985, 0.2347, 0.5797]], "relaxed_in": "r²SCAN", "starting_structure": "a calculated one from the Materials Project"}, "values": {"infrared_active_lines": 22, "strongest_line_cm-1": 198, "its_intensity_km_per_mol": 1270, "total_intensity_km_per_mol": 5885, "highest_polar_longitudinal_frequency_cm-1": 493, "lines": [{"frequency_cm-1": 49, "symmetry": "A (∥ c)", "relative_intensity": 0, "raman_active": true, "kinetic_energy": "Sm 87%"}, {"frequency_cm-1": 71, "symmetry": "E2", "relative_intensity": null, "raman_active": true, "kinetic_energy": "Sm 87%"}, {"frequency_cm-1": 75, "symmetry": "B", "relative_intensity": null, "raman_active": false, "kinetic_energy": "Sm 93%"}, {"frequency_cm-1": 79, "symmetry": "E1 (⊥ c)", "relative_intensity": 0, "raman_active": true, "kinetic_energy": "Sm 91%"}, {"frequency_cm-1": 86, "symmetry": "E2", "relative_intensity": null, "raman_active": true, "kinetic_energy": "Sm 85%"}, {"frequency_cm-1": 91, "symmetry": "B", "relative_intensity": null, "raman_active": false, "kinetic_energy": "Sm 80%"}, {"frequency_cm-1": 93, "symmetry": "E1 (⊥ c)", "relative_intensity": 1, "raman_active": true, "kinetic_energy": "Sm 70%, Fe 24%"}, {"frequency_cm-1": 95, "symmetry": "A (∥ c)", "relative_intensity": 0, "raman_active": true, "kinetic_energy": "Fe 65%, S 20%"}, {"frequency_cm-1": 97, "symmetry": "E2", "relative_intensity": null, "raman_active": true, "kinetic_energy": "Sm 86%"}, {"frequency_cm-1": 114, "symmetry": "E2", "relative_intensity": null, "raman_active": true, "kinetic_energy": "Fe 83%"}, {"frequency_cm-1": 121, "symmetry": "E1 (⊥ c)", "relative_intensity": 4, "raman_active": true, "kinetic_energy": "S 39%, Fe 32%, Sm 25%"}, {"frequency_cm-1": 132, "symmetry": "B", "relative_intensity": null, "raman_active": false, "kinetic_energy": "Sm 92%"}, {"frequency_cm-1": 143, "symmetry": "E1 (⊥ c)", "relative_intensity": 53, "raman_active": true, "kinetic_energy": "S 51%, Sm 26%, Al 22%"}, {"frequency_cm-1": 149, "symmetry": "E2", "relative_intensity": null, "raman_active": true, "kinetic_energy": "S 57%, Al 32%"}, {"frequency_cm-1": 160, "symmetry": "A (∥ c)", "relative_intensity": 14, "raman_active": true, "kinetic_energy": "Sm 79%"}, {"frequency_cm-1": 166, "symmetry": "B", "relative_intensity": null, "raman_active": false, "kinetic_energy": "Fe 74%, S 20%"}, {"frequency_cm-1": 167, "symmetry": "A (∥ c)", "relative_intensity": 13, "raman_active": true, "kinetic_energy": "S 70%, Sm 19%"}, {"frequency_cm-1": 179, "symmetry": "E1 (⊥ c)", "relative_intensity": 14, "raman_active": true, "kinetic_energy": "S 81%"}, {"frequency_cm-1": 179, "symmetry": "A (∥ c)", "relative_intensity": 71, "raman_active": true, "kinetic_energy": "S 60%, Sm 23%, Fe 16%"}, {"frequency_cm-1": 184, "symmetry": "B", "relative_intensity": null, "raman_active": false, "kinetic_energy": "S 96%"}, {"frequency_cm-1": 186, "symmetry": "E2", "relative_intensity": null, "raman_active": true, "kinetic_energy": "S 91%"}, {"frequency_cm-1": 198, "symmetry": "E1 (⊥ c)", "relative_intensity": 100, "raman_active": true, "kinetic_energy": "S 70%, Fe 21%"}, {"frequency_cm-1": 202, "symmetry": "A (∥ c)", "relative_intensity": 0, "raman_active": true, "kinetic_energy": "S 88%"}, {"frequency_cm-1": 204, "symmetry": "E2", "relative_intensity": null, "raman_active": true, "kinetic_energy": "S 86%"}, {"frequency_cm-1": 209, "symmetry": "B", "relative_intensity": null, "raman_active": false, "kinetic_energy": "S 59%, Sm 19%, Al 18%"}, {"frequency_cm-1": 224, "symmetry": "E1 (⊥ c)", "relative_intensity": 8, "raman_active": true, "kinetic_energy": "S 93%"}, {"frequency_cm-1": 230, "symmetry": "A (∥ c)", "relative_intensity": 2, "raman_active": true, "kinetic_energy": "S 90%"}, {"frequency_cm-1": 230, "symmetry": "E2", "relative_intensity": null, "raman_active": true, "kinetic_energy": "S 96%"}, {"frequency_cm-1": 241, "symmetry": "E1 (⊥ c)", "relative_intensity": 0, "raman_active": true, "kinetic_energy": "S 94%"}, {"frequency_cm-1": 241, "symmetry": "E2", "relative_intensity": null, "raman_active": true, "kinetic_energy": "S 93%"}, {"frequency_cm-1": 249, "symmetry": "B", "relative_intensity": null, "raman_active": false, "kinetic_energy": "S 96%"}, {"frequency_cm-1": 259, "symmetry": "B", "relative_intensity": null, "raman_active": false, "kinetic_energy": "S 86%"}, {"frequency_cm-1": 260, "symmetry": "E2", "relative_intensity": null, "raman_active": true, "kinetic_energy": "S 93%"}, {"frequency_cm-1": 268, "symmetry": "E1 (⊥ c)", "relative_intensity": 61, "raman_active": true, "kinetic_energy": "S 91%"}, {"frequency_cm-1": 268, "symmetry": "A (∥ c)", "relative_intensity": 7, "raman_active": true, "kinetic_energy": "S 83%, Al 17%"}, {"frequency_cm-1": 274, "symmetry": "B", "relative_intensity": null, "raman_active": false, "kinetic_energy": "S 93%"}, {"frequency_cm-1": 285, "symmetry": "E2", "relative_intensity": null, "raman_active": true, "kinetic_energy": "S 98%"}, {"frequency_cm-1": 288, "symmetry": "A (∥ c)", "relative_intensity": 11, "raman_active": true, "kinetic_energy": "S 94%"}, {"frequency_cm-1": 295, "symmetry": "E1 (⊥ c)", "relative_intensity": 0, "raman_active": true, "kinetic_energy": "S 94%"}, {"frequency_cm-1": 296, "symmetry": "B", "relative_intensity": null, "raman_active": false, "kinetic_energy": "S 93%"}, {"frequency_cm-1": 360, "symmetry": "A (∥ c)", "relative_intensity": 2, "raman_active": true, "kinetic_energy": "S 99%"}, {"frequency_cm-1": 362, "symmetry": "B", "relative_intensity": null, "raman_active": false, "kinetic_energy": "S 98%"}, {"frequency_cm-1": 436, "symmetry": "E1 (⊥ c)", "relative_intensity": 60, "raman_active": true, "kinetic_energy": "Al 57%, S 43%", "motion": "stretches Al–S"}, {"frequency_cm-1": 450, "symmetry": "E2", "relative_intensity": null, "raman_active": true, "kinetic_energy": "Al 57%, S 42%", "motion": "stretches Al–S"}, {"frequency_cm-1": 476, "symmetry": "A (∥ c)", "relative_intensity": 40, "raman_active": true, "kinetic_energy": "Al 60%, S 40%", "motion": "stretches Al–S"}, {"frequency_cm-1": 480, "symmetry": "B", "relative_intensity": null, "raman_active": false, "kinetic_energy": "Al 62%, S 38%", "motion": "stretches Al–S"}]}, "ground_state": {"method": "r²SCAN", "program": "our DFT code", "energy_above_hull_meV_per_atom": 3, "magnetic_order_without_4f_moments": "antiferromagnetic"}, "notes_on_the_results": {"notes": ["HSE06 gave no electronic permittivity. The electrons did not reach self-consistency. So PBEsol stood in for HSE06, with a U of 3.5 eV on Fe. In our tests PBEsol+U's value was 8 to 34% above HSE06's in seven magnets, and 81% in one with a narrow gap, so it doesn't compare well with another crystal's in HSE06.", "The Born charges, as means over directions and each element's atoms, are 4.16 for Sm, 1.93 for Fe, 2.61 for Al and −2.43 for S. A line's dipole needn't follow from the mean Born charges, since their principal values run from 3.33 to 5.36 for Sm, from 1.49 to 2.80 for Fe and from −2.95 to −1.89 for S.", "The remaining notes are on the crystal's structure and ground state.", "A distortion to a lower symmetry strains the crystal by up to 0.5% and shifts atoms by up to 0.04 Å, which is averaged out in the structure that is given.", "Without a U, the gap in r²SCAN of a compound with moments on an open d shell can be several times too narrow."]}, "run_times": {"this_property": ["Our DFT code, r²SCAN finite-difference Γ-point phonons with their ground state (24 atoms, 48 k-points, spin-polarised): 3.8 h on 16 vCPUs (Intel Xeon).", "Our DFT code, r²SCAN single point with Berry-phase polarisation, 73 runs (24 atoms, 96 k-points, spin-polarised): 70 s to 3.4 min each on 16 vCPUs, summing to 2.4 h.", "Our DFT code, HSE06 single point, with its SCF unconverged, 2 runs (24 atoms, 24 k-points, spin-polarised): 4.5 to 9.1 min each on 16 vCPUs (Intel Xeon).", "Our DFT code, PBEsol+U single point, 4 runs (24 atoms, spin-polarised): from 41 s (12 k-points, light settings) to 81 s (24 k-points) on 4 vCPUs, summing to 3.5 min.", "Our DFT code, PBEsol+U single point (24 atoms, 80 k-points, spin-polarised): 2.1 min on 16 vCPUs (Intel Xeon).", "Our DFT code, PBEsol+U search for the lowest filling of the orbitals, 2 runs (24 atoms, 9 k-points, spin-polarised, light settings): 35 to 54 s each on 4 vCPUs (Intel Xeon).", "Our DFT code, PBEsol+U single point with band energies, 3 runs (24 atoms, 80 k-points, spin-polarised): from 3.2 min (bands at 107 k-points) to 4.0 min (bands at 110 k-points) on 16 vCPUs (Intel Xeon), summing to 11 min.", "Our DFT code, PBEsol+U DFPT permittivity and Born charges with their ground state (24 atoms, 36 k-points, 288-point k-mesh for the field's response in a reduced basis, spin-polarised): 12 min on 32 vCPUs (Intel Xeon).", "Together these used 114 vCPU-hours."]}}